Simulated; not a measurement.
{"formula": "CdZnTe2", "space_group": "Cm", "property": "point defect", "of": {"defect": "N on Te's site", "site": ["Te", "2a", 0.6753, 0, 0.5347]}, "method": {"name": "r²SCAN+rVV10 supercell at one k-point, searched from several starting structures in PBEsol, corrected for its size, and set against HSE06's band edges", "program": "VASP 6.6.1, with our DFT code for the band edges and the permittivity, and pydefect 0.10.1 for the correction", "known_error": "Twenty-four acceptors' levels were 0.26 eV from measured ones on average, and mostly too deep; formation energies were 0.5 eV off for Schottky and Frenkel pairs, nearly all in halides, and a like calculation of neutral oxygen vacancies was 0.8 eV off."}, "notes": ["N₂ is taken as no richer than at 1000 K and 1 bar, and all else is at 0 K.", "Only the nearest neighbours are listed, so longer bonds may be left out.", "The remaining notes are on the crystal's structure and ground state.", "The gap in r²SCAN+rVV10 is typically 20 to 30% too narrow, by our tests.", "With spin–orbit coupling a gap in r²SCAN+rVV10 is usually too narrow, so it needn't be nearer the real one than the gap without."], "caution": "Some of these results are doubtful; see the notes after them.", "values": {"host_band_gap_eV": 1.83, "stable_charges": [0, -1], "transition_levels": [{"charges": "0/-1", "above_valence_band_eV": 0.04, "below_conduction_band_eV": 1.79, "kind": "shallow acceptor"}], "formation_energy_with_fermi_level_at_valence_band_top_eV": {"+1": 3.69, "0": 2.99, "-1": 3.04}, "formation_energy_with_fermi_level_in_mid_gap_eV": 2.12, "growth_for_these_energies": {"favours_the_defect": "most", "chemical_potentials_from_elements_at_0_K_eV": {"N": -1.03, "Te": -1.03}, "in_equilibrium_with": ["the phases into which the crystal would decompose, in its place", "elemental Cd", "N₂ gas at 1000 K and 1 bar", "solid ZnTe from the Materials Project"]}}, "structure": {"cell": {"a": 14.74, "b": 4.433, "c": 7.747, "beta": 99.74}, "sites": [["Cd", "2a", 0, 0, 0], ["Cd", "2a", 0.2449, 0, 0.7371], ["Zn", "2a", 0.4938, 0, 0.4858], ["Zn", "2a", 0.7488, 0, 0.2468], ["Te", "2a", 0.1938, 0, 0.0712], ["Te", "2a", 0.4383, 0, 0.7911], ["Te", "2a", 0.6753, 0, 0.5347], ["Te", "2a", 0.9306, 0, 0.3174]], "relaxed_in": "r²SCAN+rVV10", "starting_structure": "a calculated one from the Alexandria database"}, "ground_state": {"method": "r²SCAN+rVV10", "program": "our DFT code", "energy_above_hull_meV_per_atom": 8, "magnetic_order": "none"}, "notes_on_the_results": {"notes": ["Charges from +1 to −1 were calculated, in a supercell of 48 atoms whose images lie 11.8 Å apart. There, at one mean-value k-point, away from Γ, VASP relaxed ten defect structures with PBEsol, and then, with r²SCAN+rVV10, the best at each charge that the defect held. A relaxation stops, often at its first step in the second functional, once it is predicted to gain under 4 meV more in the first or 8 meV in the second, and that gain is counted. One that runs out of steps may have up to 50 meV left. The size correction (after Kumagai and Oba) uses a static permittivity of 10.5 to 10.6 by axis. Of three sites it is on the one that is lowest at a charge of −1, by 0.04 and 0.15 eV in PBEsol. Its other charges were started only there, and on another site its levels may differ. Of the four sites that Te has, only three were calculated.", "Aligned by the mean electrostatic potential, HSE06's valence-band top lies 0.24 eV below r²SCAN+rVV10's, and its conduction-band bottom 0.20 eV above r²SCAN+rVV10's, whose gap is 1.40 eV with the supercell's settings. These values leave out spin–orbit coupling, which narrows the ground state's gap by 0.25 eV. Unless it is said below, a deep level stays put while those edges move, so its depth changes by that edge's shift.", "The level (0/−1) is shallow: no deeper state of its hole was found by a search that began in PBEsol, and a hydrogen-like model with a calculated band mass of 0.35 free-electron masses binds it by roughly 0.044 eV. No positive state was found to be stable in the gap (though the crossing (+1/−1) lies only 0.32 eV inside the valence band).", "At a charge of −1, it has 2 Zn at 1.95 Å and 2 Cd at 2.22 Å, where Te had 2 Zn at 2.64 Å and 2 Cd at 2.81 Å.", "At a charge of +1 it or the atoms near it can rearrange, but the best such structure that was found misses being stable by 0.69 eV where it comes nearest: it has 2 Zn at 2.01 Å, 1 Te at 2.18 Å and 1 Cd at 2.30 Å, where Te had 2 Zn at 2.64 Å and 2 Cd at 2.81 Å (of which 1 Cd is now 4.56 Å away), and lies 1.2 Å off the site, and one Te atom has moved 1.0 Å towards the defect's site.", "These energies put the crystal 8 meV per atom above its competing phases of other formulas, which is within the functional's error, so it is taken as level with them, which narrows the chemical potentials' range or fixes them.", "Another form of this crystal is 4 meV per atom lower, so this one may be unstable to a distortion that this supercell can't hold."]}, "run_times": {"this_property": ["Our DFT code, r²SCAN single point, 2 runs (8 atoms): 8 s (36 k-points) and 20 s (160 k-points) on 4 vCPUs (AMD EPYC).", "Our DFT code, r²SCAN single point with band energies, 3 runs (8 atoms): from 9 s (36 k-points, bands at 11 k-points) to 29 s (36 k-points, bands at 100 k-points) on 4 vCPUs (AMD EPYC), summing to 56 s.", "Our DFT code, HSE06 single point (8 atoms, 72 k-points): 2.2 min on 16 vCPUs (AMD EPYC).", "Our DFT code, r²SCAN DFPT Γ-point phonons, permittivity and Born charges with their ground state (8 atoms, 96 k-points, 432-point k-mesh for the density and further k-points of its own for the field's response): 3.7 min on 16 vCPUs (AMD EPYC).", "pydefect, finite-size charge corrections, 9 runs: 2 to 4 s each on 4 vCPUs (AMD EPYC), summing to 26 s.", "Its runs, timed or not, include those on the perfect crystal, and any on an element, but not those behind its hull of competing phases."]}}